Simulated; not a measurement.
{"series": "Core levels after adsorption of chlorinating gases on bare β-Si₃N₄(0001)", "what_changes": "the gas", "about": "These values are gathered from the members' own records, and the series may have further members that aren't given here. A pair of members is compared in the methods that have both. The methods disagree on it if two put it in opposite orders, each by more than any stated margin, and it's otherwise too close to tell if one is within that margin. Signs are counted likewise. A percentage is null where the mean size is within the margin. Agreement between methods doesn't show that they're right.", "quantities": [{"quantity": "Cl 2p3/2 binding energy from the clean face's vacuum level, in eV", "methods_and_checks": ["Plane-wave PAW DFT in VASP 6.6.1, as the difference of total energies with and without a core hole, corrected on a surface for the hole's periodic images. Each functional takes the same structure, which r²SCAN+rVV10 in our DFT code relaxed, mostly from a learned potential's proposal. Each element's binding energies are tied to one measured line, so the functionals' agreement on their size shows little, and it's their changes between members that test them. The runs have a frozen core, and on our test molecules r²SCAN's 2p shifts of Al, Si, P and S were on average 6 to 7% larger than all-electron PySCF's, by up to 0.6 eV, and some metals' were off by as large a share or more. A small shift whose initial- and final-state parts nearly cancel can be off by a larger one. A member with unlike atoms of an element gives the sort that its note names. Unless the quantity names an element, that atom can be of another element from one member to the next, as the one that binds comes first. Outside metals each face has its own zero, its vacuum level, so a change of binding energy between faces includes that of their potentials, and spectra wouldn't show it as it stands. Members can differ in their site and coverage, and their own records have the known errors."], "members": [{"member": "HCl", "note": "2p3/2 of Cl in HCl, bonded to H, and to Si of the surface; its sort is unchecked against measurements", "r²SCAN": 207.74, "HSE06": 207.78, "PBEsol": 207.6}, {"member": "Cl2", "note": "2p3/2 of Cl in Cl2, bonded to Cl, and to Si of the surface; its own record has a doubt; its sort is unchecked against measurements. Its energy was slow to settle, probably as electrons drifted into a level that the hole pulls down, so every functional's value may include some or all of that transfer. Its values, but for PBEsol's, are from a second start, which stops sooner, with less transfer of electrons, and where a transfer is real the first may be the better.", "HSE06": 206.84, "PBEsol": 206.55}, {"member": "BCl3", "note": "2p3/2 of Cl in BCl3, bonded to B, and to Si of the surface; its sort is unchecked against measurements", "r²SCAN": 206.71, "HSE06": 206.72, "PBEsol": 206.66}]}, {"quantity": "shift of the named atom's line from the free molecule's, in eV", "methods_and_checks": ["Plane-wave PAW DFT in VASP 6.6.1, as the difference of total energies with and without a core hole, corrected on a surface for the hole's periodic images. Each functional takes the same structure, which r²SCAN+rVV10 in our DFT code relaxed, mostly from a learned potential's proposal. Each element's binding energies are tied to one measured line, so the functionals' agreement on their size shows little, and it's their changes between members that test them. The runs have a frozen core, and on our test molecules r²SCAN's 2p shifts of Al, Si, P and S were on average 6 to 7% larger than all-electron PySCF's, by up to 0.6 eV, and some metals' were off by as large a share or more. A small shift whose initial- and final-state parts nearly cancel can be off by a larger one. A member with unlike atoms of an element gives the sort that its note names. Unless the quantity names an element, that atom can be of another element from one member to the next, as the one that binds comes first. Outside metals each face has its own zero, its vacuum level, so a change of binding energy between faces includes that of their potentials, and spectra wouldn't show it as it stands. Members can differ in their site and coverage, and their own records have the known errors."], "members": [{"member": "HCl", "note": "2p3/2 of Cl in HCl, bonded to H, and to Si of the surface; counted from free HCl's Cl bonded to H; its sort is unchecked against measurements", "r²SCAN": 0.35, "HSE06": 0.39, "PBEsol": 0.21}, {"member": "Cl2", "note": "2p3/2 of Cl in Cl2, bonded to Cl, and to Si of the surface; counted from free Cl2's Cl bonded to Cl; its own record has a doubt; its sort is unchecked against measurements. Its energy was slow to settle, probably as electrons drifted into a level that the hole pulls down, so every functional's value may include some or all of that transfer. Its values, but for PBEsol's, are from a second start, which stops sooner, with less transfer of electrons, and where a transfer is real the first may be the better.", "HSE06": -1.05, "PBEsol": -1.36}, {"member": "BCl3", "note": "1s of B in BCl3, bonded to 3 Cl, and to N of the surface; counted from free BCl3's B bonded to 3 Cl; its own record has a doubt; its sort is unchecked against measurements. Its energy was slow to settle, probably as electrons drifted into a level that the hole pulls down, so every functional's value may include some or all of that transfer.", "HSE06": -0.37, "PBEsol": -0.35}]}, {"quantity": "shift from the substrate's own line, of a surface atom that the species has changed, in eV", "methods_and_checks": ["Plane-wave PAW DFT in VASP 6.6.1, as the difference of total energies with and without a core hole, corrected on a surface for the hole's periodic images. Each functional takes the same structure, which r²SCAN+rVV10 in our DFT code relaxed, mostly from a learned potential's proposal. Each element's binding energies are tied to one measured line, so the functionals' agreement on their size shows little, and it's their changes between members that test them. The runs have a frozen core, and on our test molecules r²SCAN's 2p shifts of Al, Si, P and S were on average 6 to 7% larger than all-electron PySCF's, by up to 0.6 eV, and some metals' were off by as large a share or more. A small shift whose initial- and final-state parts nearly cancel can be off by a larger one. A member with unlike atoms of an element gives the sort that its note names. Unless the quantity names an element, that atom can be of another element from one member to the next, as the one that binds comes first. Outside metals each face has its own zero, its vacuum level, so a change of binding energy between faces includes that of their potentials, and spectra wouldn't show it as it stands. Members can differ in their site and coverage, and their own records have the known errors."], "members": [{"member": "HCl", "note": "2p3/2 of surface Si bonded to 3 N, and to Cl of the species; its sort is unchecked against measurements", "r²SCAN": 0.51, "HSE06": 0.6, "PBEsol": 0.49}, {"member": "Cl2", "note": "2p3/2 of surface Si bonded to 3 N, and to Cl of the species; its sort is unchecked against measurements", "r²SCAN": 0.29, "HSE06": 0.41, "PBEsol": 0.27}, {"member": "BCl3", "note": "2p3/2 of surface Si bonded to 3 N, and to Cl of the species; its sort is unchecked against measurements", "r²SCAN": 0.73, "HSE06": 0.85, "PBEsol": 0.69}], "agreement": {"margin": 0.1, "all methods": {"on_each_member's_sign": {"agree": 3, "disagree": 0}, "on_each_pair's_order": {"agree": 3, "disagree": 0}}, "HSE06 against r²SCAN": {"on_each_member's_sign": {"agree": 3, "disagree": 0}, "on_each_pair's_order": {"agree": 3, "disagree": 0}, "mean_difference": 0.11, "mean_absolute_difference_as_percent_of_the_mean_size": 21.6, "mean_absolute_difference_in_changes_between_members_as_percent_of_their_mean_size": 6.8}, "PBEsol against r²SCAN": {"on_each_member's_sign": {"agree": 3, "disagree": 0}, "on_each_pair's_order": {"agree": 3, "disagree": 0}, "mean_difference": -0.0267, "mean_absolute_difference_as_percent_of_the_mean_size": 5.2, "mean_absolute_difference_in_changes_between_members_as_percent_of_their_mean_size": 4.5}}}]}